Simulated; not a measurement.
{"formula": "BaCO3", "space_group": "P2_1/m", "property": "effective masses", "method": {"name": "r²SCAN without spin–orbit coupling or phonons, as the bare bands' conductivity masses, averaged over each edge's carriers at 300 K", "program": "The DFT code and BoltzTraP2 26.3.1", "known_error": "In our tests against HSE06 with spin–orbit coupling, r²SCAN's mean masses were 8% off for the electrons of 12 semiconductors and 13% off for the holes of nine, which were mostly too light."}, "notes": ["A carrier's mass is the harmonic mean over directions.", "The distance to the next band is the least at one k-point, among the states within 0.1 eV of the edge.", "Coordinates of k are in the reciprocal axes of the conventional cell.", "The remaining notes are on the crystal's structure and ground state.", "The gap in r²SCAN is typically 20 to 30% too narrow, by our tests."], "values": {"electron_mass_mₑ": 1.4, "electron_masses_by_direction_mₑ": {"normal to the ab plane": 0.91, "along b": 1.2, "along a": 5.4}, "electron_density_of_states_mass_mₑ": 1.9, "effective_density_of_conduction_states_at_300_K_per_cm3": 6.4e+19, "conduction_bottom_at": "zone-boundary point k = (0.5, 0, 0)", "distance_to_the_next_conduction_band_eV": 0.58, "hole_mass_mₑ": 3.0, "hole_masses_by_direction_mₑ": {"along b": 2.1, "at 5° from [10−1]": 2.3, "at 20° from [101]": 11}, "hole_density_of_states_mass_mₑ": 3.6, "effective_density_of_valence_states_at_300_K_per_cm3": 1.7e+20, "valence_top_at": "zone-boundary point k = (0.5, 0, −0.5)", "distance_to_the_next_valence_band_eV": 0.25}, "structure": {"cell": {"a": 4.553, "b": 5.297, "c": 6.903, "beta": 109.53}, "sites": [["Ba", "2e", 0.1661, 0.25, 0.2704], ["C", "2e", 0.2435, 0.25, 0.7425], ["O", "2e", 0.0791, 0.25, 0.8629], ["O", "4f", 0.3177, 0.0395, 0.6778]], "relaxed_in": "r²SCAN", "starting_structure": "a calculated one from the Alexandria database"}, "ground_state": {"method": "r²SCAN", "program": "dft", "energy_above_hull_meV_per_atom": 15, "magnetic_order": "none"}, "notes_on_the_results": {"notes": ["The remaining notes are on the crystal's structure and ground state.", "The crystal lies 15 meV per atom above another structure of this formula, a measured one (COD 9013804) in space group Pnma."]}, "run_times": {"this_property": ["r²SCAN single point with band energies (10 atoms, 60 k-points, bands at 103 k-points): 17 s on 4 vCPUs (AMD EPYC).", "r²SCAN single point with band energies, 4 runs (10 atoms, 60 k-points): from 7 s (bands at 255 k-points) to 11 s (bands at 320 k-points) on 16 vCPUs (AMD EPYC), summing to 38 s.", "BoltzTraP2, band interpolation and Boltzmann transport (10 atoms, 3 bands, 614 irreducible k-points): 9 s on 4 vCPUs (AMD EPYC).", "Together these used 12 vCPU-minutes."]}}